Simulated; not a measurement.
{"formula": "Ca2CrTa2O8", "space_group": "P-1", "property": "altermagnetism and spin splitting", "method": {"name": "r²SCAN+U (U = 1 eV on Cr)", "program": "dft", "known_error": "Its classing of a given order agreed with a second analysis for all 137 antiferromagnets in our tests, so it is as sure as the calculated order and structure."}, "notes": ["The values leave out spin–orbit coupling.", "The remaining notes are on the crystal's structure and ground state.", "In our tests on oxides, the gap in r²SCAN with a U missed measured ones by 0.5 eV on average, and was about as often too wide as too narrow.", "r²SCAN+U can choose the wrong magnetic order, or give one to a crystal that really has none."], "caution": "The crystal's structure or ground state is in some doubt; see the notes after the results.", "structure": {"cell": {"a": 5.346, "b": 6.576, "c": 9.759, "alpha": 105.17, "beta": 90.88, "gamma": 92.28}, "sites": [["Ca", "2i", 0.2476, 0.3768, 0.4145], ["Ca", "2i", 0.2517, 0.9473, 0.5812], ["Cr", "2i", 0.2404, 0.1519, 0.008], ["Ta", "2i", 0.2482, 0.7821, 0.2293], ["Ta", "2i", 0.2619, 0.4992, 0.7671], ["O", "2i", 0.0196, 0.2339, 0.6302], ["O", "2i", 0.0661, 0.498, 0.1448], ["O", "2i", 0.0905, 0.9305, 0.1109], ["O", "2i", 0.1678, 0.6347, 0.6242], ["O", "2i", 0.339, 0.0393, 0.3694], ["O", "2i", 0.4124, 0.2688, 0.8548], ["O", "2i", 0.4631, 0.7252, 0.8666], ["O", "2i", 0.4773, 0.6435, 0.3696]], "relaxed_in": "r²SCAN+U (U = 1 eV on Cr)", "starting_structure": "a calculated one from the Materials Project"}, "values": {"is_altermagnet": false, "largest_spin_moment_within_a_sphere_μB": 3.05}, "ground_state": {"method": "r²SCAN+U", "program": "dft", "energy_above_hull_meV_per_atom": 135, "magnetic_order": "antiferromagnetic"}, "notes_on_the_results": {"notes": ["In the calculated order, spins are opposed in all of the Cr–Cr pairs at 3.17 Å and in all at 3.47 Å. The real crystal's pattern can be another.", "It isn't an altermagnet, since an inversion takes one spin's atoms to the other's, which makes the two spins' bands the same at every k-point. None of the orders that were searched is one.", "The remaining notes are on the crystal's structure and ground state.", "The lowest calculated mixture of competing phases rests on the fitted energy of Cr, with which that metal's compounds are usually off by 0.1 eV for each of its atoms, and seldom by over 0.3. Alloys and other metal-rich compounds of Cr are left out in r²SCAN+U, and one of them might lower the mixture."]}}